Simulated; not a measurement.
{"formula": "Ag2ZnI4", "space_group": "Pmn2_1", "property": "band gap", "method": {"name": "HSE06, without phonons or spin–orbit coupling, but for the values that name the coupling", "program": "dft", "known_error": "In our tests on 80 compounds of Cu or Ag, HSE06 missed the measured gap by 0.35 eV on average, and was usually too narrow."}, "notes": ["The change that spin–orbit coupling makes to the gap is from HSE06 made self-consistent with it."], "structure": {"cell": {"a": 8.817, "b": 7.617, "c": 7.245}, "sites": [["Ag", "4b", 0.2451, 0.1829, 0], ["Zn", "2a", 0, 0.6758, 0.0072], ["I", "2a", 0, 0.3639, 0.1619], ["I", "2a", 0, 0.6407, 0.6486], ["I", "4b", 0.2525, 0.8264, 0.1117]], "relaxed_in": "r²SCAN+rVV10", "starting_structure": "a calculated one from the Materials Project"}, "values": {"band_gap_eV": 3.2, "gap_type": "direct", "valence_top_at": "Γ", "conduction_bottom_at": "Γ", "least_direct_gap_eV": 3.2, "band_gap_with_spin_orbit_eV": 2.9, "least_direct_gap_with_spin_orbit_eV": 2.9}, "ground_state": {"method": "r²SCAN+rVV10", "program": "dft", "energy_above_hull_meV_per_atom": 7, "band_gap_eV": 2.52, "band_gap_with_spin_orbit_eV": 2.28, "magnetic_order": "none"}, "run_times": {"this_property": ["HSE06 single point with band energies (14 atoms, 24 k-points, bands at 3 k-points): 56 s on 16 vCPUs (AMD EPYC).", "HSE06 single point (14 atoms, 8 k-points): 24 s on 16 vCPUs (AMD EPYC).", "HSE06+SOC single point (14 atoms, 8 k-points): 2.2 min on 16 vCPUs (AMD EPYC).", "Together these used 57 vCPU-minutes."]}}